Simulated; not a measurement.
{"formula": "Fe3N", "space_group": "C222_1", "property": "vacancy", "of": {"defect": "N vacancy", "charge": 0}, "method": {"name": "r²SCAN supercell, relaxed in a fixed cell", "program": "dft", "known_error": "In 25 pure metals the vacancy's energy was 0.3 eV from the measured one on average and up to 1.1 eV off; no alloy or metallic compound was checked, and of magnetic compounds only two oxides, whose O vacancies were 0.3 and 0.9 eV too high."}, "notes": ["It is in an antiferromagnetic supercell of 64 atoms that repeats every 9.3 Å.", "In the compound the chemical potential of N is at most its element's, and wherever it is lower, the vacancy costs less by as much.", "The remaining notes are on the crystal's structure and ground state.", "r²SCAN can give a metal moments that are too large, or that the real one lacks, and can choose the wrong order."], "caution": "The crystal's structure or ground state is in some doubt; see the notes after the results.", "structure": {"cell": {"a": 4.788, "b": 8.028, "c": 4.36}, "sites": [["Fe", "4a", 0.1586, 0, 0], ["Fe", "8c", 0.1557, 0.347, 0.0137], ["N", "4b", 0, 0.8214, 0.25]], "relaxed_in": "r²SCAN", "starting_structure": "a measured one from the Crystallography Open Database"}, "values": {"formation_energy_with_its_atom_put_in_its_element_eV": 0.65, "the_same_with_no_atom_moved_eV": 0.82, "element_as": "N₂ molecules", "change_of_net_moment_muB": 0.2}, "ground_state": {"method": "r²SCAN", "program": "dft", "energy_above_hull_meV_per_atom": 76, "magnetic_order": "antiferromagnetic"}, "notes_on_the_results": {"notes": ["Relaxing moves the nearest atoms: 6 Fe by 0.03 Å inwards on average.", "A learned potential (PET-OMat) gave DFT its first guess. It also pushed the atoms around this vacancy to look for other minima, and the lowest that it reached in that way led DFT to a higher form. Also relaxed: the same site from a pushed guess, 0.76 eV higher (its largest move is N's 1.96 Å and its shortest new contact is Fe–N at 1.80 Å). That comparison is only on the relaxation's coarser k-points.", "The remaining notes are on the crystal's structure and ground state.", "The crystal's relaxation began in space group P6_322 with 8 atoms in the primitive cell, and didn't keep that symmetry.", "Against the structure on which the magnetic orders were first compared, the lowest one's relaxation strains the crystal by up to 2.3% and shifts atoms by up to 0.10 Å."]}, "run_times": {"this_property": ["The learned potential PET-OMat, relaxations of a supercell with a vacancy (63 atoms, 1 defect position): 31 s on 16 vCPUs (AMD EPYC).", "r²SCAN relaxation in a fixed cell, 3 runs (3×3×3 k-mesh, spin-polarised): from 1.7 min (64 atoms, 5 steps) to 4.2 min (63 atoms, 8 steps) on 16 vCPUs (AMD EPYC), summing to 7.7 min.", "r²SCAN single point, 3 runs (spin-polarised): from 36 s (16 atoms, 864 k-points) to 7.2 min (63 atoms, 6×6×6 k-mesh) on 16 vCPUs (AMD EPYC), summing to 8.9 min.", "r²SCAN single point (16 atoms, 108 k-points, spin-polarised): 22 s on 4 vCPUs (AMD EPYC).", "Together these used 4.6 vCPU-hours.", "Its runs, timed or not, include those on the perfect crystal, but not any shared ones behind its element's energy."]}}